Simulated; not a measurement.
{"formula": "MgNiGa4O8", "space_group": "R3m", "property": "orbital make-up of the electronic states", "method": {"name": "r²SCAN+U (U = 2.4 eV on Ni), with Löwdin's projections of the states", "program": "our DFT code", "known_error": "In our tests on eleven compounds of Cr to Ni, VASP's U, which acts on other orbitals than our DFT code's, gave the d states 1 to 9 points more of the valence edge, in one made the lowest empty state another band's, and moved the d states' centre up by up to 0.4 eV and the anion's p down by up to 0.6 in the five where those were compared, while another choice of orbitals often changes a share by 10 to 60% of itself."}, "notes": ["Our DFT code projects the states on free atoms' orbitals, made orthogonal by Löwdin's method, and our own script averages over energy, so counts and shares are approximate.", "A shell's centre is the mean energy of the middle 80% of its filled states, over all its element's atoms, and its marks are the means around their 10% and 90% points. Its count includes its share of the bonds, so a formally empty shell has one too.", "What a shell has below the lowest energy that is counted, as in the 2s bands of N, O and F, is left out, so its count can be short.", "Energies are from the valence-band top, and states are counted down to −12 eV, or −17 for Ga 4s. A shell may have gaps between its marks, so its centre is a mean and needn't be a level. Weight in a distant band can pull a mark far out, and the centre too.", "The U lowers the filled states of the shell that it acts on and raises the empty ones, so these figures depend on its size.", "The shares of the highest filled and the lowest empty state are means over any states that are degenerate with them. Those within 0.3 eV can differ, since a flatter band nearby can outweigh that state.", "The remaining notes are on the crystal's structure and ground state.", "In our tests on oxides of divalent Mn or Ni, the gap in r²SCAN with a U was mostly too narrow, by up to 1.8 eV.", "r²SCAN+U can choose the wrong magnetic order, or give one to a crystal that really has none."], "caution": "Some of these results are doubtful; see the notes after them.", "structure": {"cell": {"a": 5.879, "c": 14.365}, "sites": [["Mg", "3a", 0, 0, 0], ["Ni", "3a", 0, 0, 0.3761], ["Ga", "3a", 0, 0, 0.7567], ["Ga", "9b", 0.1628, 0.8372, 0.2121], ["O", "3a", 0, 0, 0.136], ["O", "3a", 0, 0, 0.6229], ["O", "9b", 0.1585, 0.8415, 0.4672], ["O", "9b", 0.1788, 0.8212, 0.9533]], "relaxed_in": "r²SCAN+U (U = 2.4 eV on Ni)", "starting_structure": "a calculated one from the Alexandria database"}, "values": {"filled_shells": {"Ni 3d": {"electrons_per_atom": 8.2, "centre_eV": -2.21, "lower_mark_eV": -5.1, "upper_mark_eV": -0.6}, "Ga 4s": {"electrons_per_atom": 0.5, "centre_eV": -6.29, "lower_mark_eV": -7.5, "upper_mark_eV": -4.0}, "Ga 4p": {"electrons_per_atom": 0.7, "centre_eV": -4.3, "lower_mark_eV": -6.0, "upper_mark_eV": -2.3}, "O 2p": {"electrons_per_atom": 5.0, "centre_eV": -3.15, "lower_mark_eV": -6.0, "upper_mark_eV": -1.2}}, "shares_within_0.3_eV_of_the_valence_band_top_percent": {"O 2p": 68, "Ni 3d": 28, "Ga 4p": 1, "the rest": 3}, "shares_within_0.3_eV_of_the_conduction_band_bottom_percent": {"Ga 4s": 46, "Ga 4p": 6, "O 2p": 5, "the rest": 43}, "shares_of_the_highest_filled_state_percent": {"O 2p": 69, "Ni 3d": 29, "the rest": 2}, "shares_of_the_lowest_empty_state_percent": {"Ga 4s": 48, "Ga 4p": 4, "O 2p": 2, "the rest": 46}}, "ground_state": {"method": "r²SCAN+U", "program": "our DFT code", "energy_above_hull_meV_per_atom": 30, "magnetic_order": "antiferromagnetic"}, "notes_on_the_results": {"notes": ["The rest of the states lies in shells that aren't named, such as most elements' outer s, or in no orbital, as between the atoms. At the conduction-band bottom it is so large that the named shells are a poor description. Most metals' empty p shells aren't projected on, so their neighbours' counts and shares take in part of that weight."]}, "run_times": {"this_property": ["Our DFT code, r²SCAN+U single point with density of states (28 atoms, 5×5×5 k-mesh, 11×11×11 k-mesh for the density of states, spin-polarised): 2.7 min on 16 vCPUs (AMD EPYC)."]}}